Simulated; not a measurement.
{"formula": "C16H20N8O8Zn", "space_group": "P-1", "property": "orbital make-up of the electronic states", "method": {"name": "r²SCAN+rVV10, with Löwdin's projections of the states", "program": "our DFT code", "known_error": "In our tests on 61 crystals, our DFT code and VASP agreed within 0.05 eV on a centre and 1 point on a share nine times in ten, but another choice of orbitals often changes a share by 10 to 60% of itself, and typically moves a centre by 0.1 eV, or by 0.3 for an early metal's d and 0.7 for a metal's p."}, "notes": ["Our DFT code projects the states on free atoms' orbitals, made orthogonal by Löwdin's method, and our own script averages over energy, so counts and shares are approximate.", "A shell's centre is the mean energy of the middle 80% of its filled states, over all its element's atoms, and its marks are the means around their 10% and 90% points. Its count includes its share of the bonds, so a formally empty shell has one too.", "In our tests against measurement (in arXiv:1505.05245 and arXiv:2007.11150), r²SCAN put the d states of Zn and Cd 1.6 to 3.2 eV too high.", "Energies are from the valence-band top, and states are counted down to −12 eV, or −17 for Zn 3d. A shell may have gaps between its marks, so its centre is a mean and needn't be a level. Weight in a distant band can pull a mark far out, and the centre too.", "The shares of the highest filled and the lowest empty state are means over any states that are degenerate with them. Those within 0.3 eV can differ, since a flatter band nearby can outweigh that state.", "The rest of the states lies in shells that aren't named, such as most elements' outer s, or in no orbital, as between the atoms. Most metals' empty p shells aren't projected on, so their neighbours' counts and shares take in part of that weight.", "The remaining notes are on the crystal's structure and ground state.", "In a crystal of molecules, the gap in r²SCAN+rVV10 was typically 35 to 45% narrower than by G₀W₀ in our tests."], "caution": "Some of these results are doubtful; see the notes after them.", "values": {"filled_shells": {"Zn 3d": {"electrons_per_atom": 10.0, "centre_eV": -4.74, "lower_mark_eV": -5.8, "upper_mark_eV": -2.7}, "C 2p": {"electrons_per_atom": 2.5, "centre_eV": -5.78, "lower_mark_eV": -10.5, "upper_mark_eV": -1.0}, "O 2p": {"electrons_per_atom": 4.9, "centre_eV": -4.59, "lower_mark_eV": -8.3, "upper_mark_eV": -1.6}, "N 2p": {"electrons_per_atom": 3.7, "centre_eV": -5.69, "lower_mark_eV": -10.8, "upper_mark_eV": -2.0}, "H 1s": {"electrons_per_atom": 0.5, "centre_eV": -7.67, "lower_mark_eV": -10.9, "upper_mark_eV": -5.2}}, "shares_within_0.3_eV_of_the_valence_band_top_percent": {"C 2p": 58, "O 2p": 29, "N 2p": 10, "H 1s": 1, "the rest": 2}, "shares_within_0.3_eV_of_the_conduction_band_bottom_percent": {"C 2p": 55, "N 2p": 27, "O 2p": 13, "H 1s": 1, "the rest": 4}, "shares_of_the_highest_filled_state_percent": {"C 2p": 81, "N 2p": 14, "O 2p": 3, "the rest": 1}, "shares_of_the_lowest_empty_state_percent": {"C 2p": 50, "N 2p": 34, "O 2p": 9, "H 1s": 1, "the rest": 5}}, "structure": {"cell": {"a": 7.596, "b": 7.894, "c": 9.64, "alpha": 94.2, "beta": 106.75, "gamma": 114.35}, "sites": [["Zn", "1a", 0, 0, 0], ["C", "2i", 0.0263, 0.2975, 0.282], ["C", "2i", 0.0254, 0.1162, 0.5754], ["C", "2i", 0.1507, 0.0689, 0.5051], ["C", "2i", 0.1817, 0.4699, 0.3684], ["C", "2i", 0.29, 0.3528, 0.2163], ["C", "2i", 0.365, 0.6654, 0.9675], ["C", "2i", 0.4022, 0.3232, 0.1279], ["C", "2i", 0.4495, 0.1809, 0.9524], ["O", "2i", 0.0589, 0.2573, 0.6655], ["O", "2i", 0.1249, 0.8369, 0.1318], ["O", "2i", 0.3369, 0.1543, 0.5166], ["O", "2i", 0.4827, 0.9246, 0.6702], ["N", "2i", 0.0956, 0.2247, 0.1883], ["N", "2i", 0.3048, 0.1755, 0.0122], ["N", "2i", 0.3476, 0.5025, 0.3252], ["N", "2i", 0.398, 0.5768, 0.8568], ["H", "2i", 0.0614, 0.7966, 0.207], ["H", "2i", 0.129, 0.7755, 0.7178], ["H", "2i", 0.1885, 0.5711, 0.4536], ["H", "2i", 0.216, 0.6148, 0.9792], ["H", "2i", 0.2713, 0.9187, 0.1901], ["H", "2i", 0.2864, 0.4564, 0.777], ["H", "2i", 0.4141, 0.0745, 0.8584], ["H", "2i", 0.4373, 1.0076, 0.6164], ["H", "2i", 0.4507, 0.1139, 0.3904], ["H", "2i", 0.4871, 0.6236, 0.371]], "relaxed_in": "r²SCAN+rVV10", "starting_structure": "a measured one from the Crystallography Open Database"}, "ground_state": {"method": "r²SCAN+rVV10", "program": "our DFT code", "energy_above_hull_meV_per_atom": 180, "magnetic_order": "none"}, "notes_on_the_results": {"notes": ["What a shell has below the lowest energy that is counted, as in the 2s bands of N, O and F, is left out, so its count can be short. That limit may run through a band here, so the marks and centres of C 2p, N 2p and H 1s may depend on it."]}, "run_times": {"this_property": ["Our DFT code, r²SCAN+rVV10 single point with density of states (53 atoms, 48 k-points, 432-point k-mesh for the density of states): 88 s on 16 vCPUs (AMD EPYC)."]}}